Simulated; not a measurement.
{"material": "amorphous Sc₀.₇Ge₀.₃O₁.₆₅ on GaN", "family": "amorphous insulators on GaN and silicon carbide", "design": {"channel": "GaN", "host": "Sc", "guest": "Ge", "share": 0.3, "nitrogen": 0}, "what": "one cell of amorphous Sc₀.₇Ge₀.₃O₁.₆₅", "formula": "Sc28Ge12O66", "method": "Quenched from the melt with the learned potential PET-MAD, which also gave the vibrations, and relaxed with its cell in r²SCAN (our DFT code). The gap with vibrations is from one snapshot, so its difference from the gap at rest is noisy. A gap is at Γ. It passes over one filled level for every 20 anions, and up to as many empty ones that are spread over fewer than ten atoms. Our DFT code is version 0.2.0, and VASP is version 6.6.1, in our patched build r10. PET-MAD gives forces in two ways, as the gradient of its energy and by a quicker direct prediction, which needn't agree with it. This cell was quenched with the gradient, and the glasses in the method's own check against measurements with the direct forces. The optical permittivity is from r²SCAN in VASP.", "check_against_measurements": {"summary": "Barriers for holes were compared with 18 photoemission values from three groups, mostly of simple oxides on GaN. A change of insulator within one group's values was 0.63 eV off, against 1.03 eV for predicting no change, but among the metal oxides alone it was hardly better than predicting no change. Barriers for electrons failed the same check (1.6 eV off, no better than no change), and oxynitrides, the interface's own dipole and the other properties are unchecked.", "properties": {"barrier for holes": {"bar": "missed, with an error in a change of 0.63 eV, where 0.5 was allowed and predicting no change gives 1.03", "least_change_taken_as_resolved": "0.65 eV"}}, "failed": {"barrier for electrons": "an error in a change of 1.63 eV, against a bar of 0.50 and 1.60 for predicting no change"}}, "known_limit": "Against 12 measured cases on GaN and SiC, ten of this method's conduction edges were within about 0.8 eV, as often high as low. MgO's was about 3 eV too low, and that of an oxide of Al and Ti 1.5 eV too high. So a change in the barrier for electrons between insulators was no better than predicting none.", "caveats": ["By our own rule, a cell is partly crystallised if its cations' strongest Bragg peak is over half a perfect crystal's. Glassy ones have 0.15 to 0.4 of it, and some lie between.", "The hybrid's gaps of these glasses can miss those of real films by about 2 eV either way. Silica's is 9.9 eV against a measured 8.9 (Afanas'ev and Stesmans, 2000), and MgO's barriers on GaN are 2.3 eV for holes and 0.1 for electrons, against a measured 1.2 and 2.8 (Supardan and colleagues, 2019)."], "quench_ps": 15.0, "partly_crystallised": false, "density_g_cm3": 3.867, "optical_permittivity_zz": 3.754, "gap_ev": {"r2scan": 4.166, "hse06": 5.257, "dielectric_dependent_pbe0": 6.167, "dielectric_dependent_pbe0_with_vibrations": 5.359}, "cations": {"Ge": {"anions_around": 4.5, "median_bond_angstrom": 1.784}, "Sc": {"anions_around": 5.929, "median_bond_angstrom": 2.111}}, "largest_force_left_ev_angstrom": 0.045, "structure_from_learned_potential": {"lattice_angstrom": [[11.144, 0.0, 0.0], [0.0, 11.144, 0.0], [0.0, 0.0, 11.144]], "sites_fractional": [["O", 0.2441, 0.6718, 0.7742], ["O", 0.287, 0.3489, 0.6387], ["O", 0.5179, 0.7134, 0.2182], ["O", 0.6066, 0.1262, 0.2756], ["O", 0.5736, 0.9331, 0.6668], ["O", 0.6915, 0.1335, 0.9841], ["Ge", 0.5241, 0.7732, 0.0596], ["Sc", 0.4514, 0.3569, 0.7194], ["Sc", 0.8383, 0.5783, 0.4036], ["Ge", 0.1747, 0.0364, 0.7426], ["Ge", 0.2295, 0.6888, 0.617], ["Ge", 0.6071, 0.8543, 0.7989], ["Sc", 0.6763, 0.8559, 0.5034], ["O", 0.9839, 0.4821, 0.45], ["O", 0.8374, 0.6662, 0.5519], ["O", 0.4998, 0.2962, 0.508], ["Sc", 0.689, 0.2296, 0.8396], ["O", 0.0088, 0.2232, 0.0287], ["O", 0.9493, 0.335, 0.6406], ["Sc", 0.9007, 0.3942, 0.0578], ["O", 0.2567, 0.7189, 0.2772], ["O", 0.8241, 0.2659, 0.3942], ["Sc", 0.7616, 0.9696, 0.0394], ["Ge", 0.9926, 0.093, 0.1271], ["O", 0.0903, 0.2847, 0.4594], ["O", 0.1431, 0.1788, 0.8191], ["O", 0.5168, 0.5088, 0.3471], ["O", 0.2043, 0.0942, 0.5847], ["O", 0.3661, 0.7595, 0.0484], ["Sc", 0.3288, 0.9293, 0.5267], ["Sc", 0.0316, 0.8622, 0.9755], ["Sc", 0.2952, 0.8188, 0.88], ["O", 0.4844, 0.8454, 0.8931], ["Sc", 0.4629, 0.6975, 0.3944], ["O", 0.7217, 0.9163, 0.3454], ["O", 0.9595, 0.7401, 0.8454], ["O", 0.8347, 0.0912, 0.1778], ["O", 0.7187, 0.3931, 0.1226], ["Sc", 0.137, 0.3215, 0.2509], ["O", 0.6011, 0.9063, 0.0999], ["O", 0.6531, 0.7103, 0.7613], ["O", 0.0828, 0.9564, 0.136], ["Sc", 0.2863, 0.5984, 0.116], ["Sc", 0.1293, 0.423, 0.5955], ["O", 0.9852, 0.3979, 0.2024], ["Sc", 0.1808, 0.3158, 0.9528], ["O", 0.241, 0.2559, 0.1095], ["Ge", 0.9357, 0.3304, 0.4733], ["O", 0.5495, 0.1922, 0.7235], ["O", 0.6127, 0.6905, 0.4941], ["Ge", 0.5666, 0.0872, 0.6099], ["O", 0.5765, 0.3764, 0.8714], ["O", 0.7211, 0.4616, 0.4918], ["Sc", 0.961, 0.1532, 0.8556], ["O", 0.9784, 0.6726, 0.2841], ["O", 0.4961, 0.26, 0.0905], ["O", 0.6971, 0.069, 0.5293], ["O", 0.8654, 0.8074, 0.0767], ["O", 0.2944, 0.9292, 0.7124], ["O", 0.2145, 0.4892, 0.2527], ["Sc", 0.6075, 0.5456, 0.174], ["O", 0.5277, 0.4939, 0.6256], ["O", 0.7358, 0.8811, 0.8833], ["O", 0.4887, 0.8781, 0.4193], ["O", 0.8278, 0.8789, 0.6233], ["O", 0.6356, 0.6648, 0.0187], ["Sc", 0.6868, 0.5915, 0.6344], ["Sc", 0.3726, 0.1744, 0.198], ["Sc", 0.7868, 0.6882, 0.906], ["Sc", 0.7802, 0.0906, 0.3623], ["O", 0.8046, 0.5402, 0.7776], ["O", 0.8454, 0.3136, 0.861], ["Ge", 0.9213, 0.4334, 0.7713], ["Sc", 0.2343, 0.8908, 0.2219], ["O", 0.4337, 0.0783, 0.532], ["Ge", 0.4649, 0.3744, 0.9854], ["O", 0.2109, 0.5628, 0.5199], ["Ge", 0.5646, 0.4341, 0.4769], ["O", 0.7568, 0.624, 0.2457], ["O", 0.0518, 0.1501, 0.2644], ["O", 0.168, 0.9472, 0.8886], ["Ge", 0.8769, 0.0264, 0.6319], ["Sc", 0.5526, 0.9522, 0.269], ["O", 0.2119, 0.4968, 0.9924], ["Sc", 0.6703, 0.2231, 0.1382], ["O", 0.9321, 0.0639, 0.488], ["O", 0.1528, 0.7302, 0.0046], ["O", 0.0265, 0.4233, 0.8958], ["O", 0.9303, 0.0205, 0.9755], ["O", 0.4501, 0.5022, 0.0759], ["O", 0.3785, 0.9972, 0.1992], ["O", 0.3524, 0.3363, 0.8808], ["Sc", 0.1043, 0.5971, 0.8889], ["O", 0.039, 0.5431, 0.7077], ["O", 0.2827, 0.2193, 0.345], ["O", 0.0123, 0.0106, 0.723], ["Sc", 0.1367, 0.6063, 0.3513], ["Sc", 0.3284, 0.2248, 0.5122], ["Ge", 0.8806, 0.6754, 0.1612], ["O", 0.8094, 0.1196, 0.7397], ["O", 0.8938, 0.5811, 0.033], ["O", 0.208, 0.9492, 0.3884], ["Sc", 0.9527, 0.7409, 0.663], ["O", 0.1047, 0.7765, 0.5816], ["O", 0.3563, 0.747, 0.5478], ["Sc", 0.1027, 0.0902, 0.4268]]}, "structure_after_r2scan": {"lattice_angstrom": [[10.997, 0.334, 0.039], [0.334, 11.253, 0.119], [0.039, 0.119, 11.068]], "sites_fractional": [["O", 0.2426, 0.6658, 0.7719], ["O", 0.2828, 0.3456, 0.6366], ["O", 0.5174, 0.7092, 0.2179], ["O", 0.6053, 0.1262, 0.278], ["O", 0.5758, 0.9408, 0.6626], ["O", 0.687, 0.1369, 0.9893], ["Ge", 0.5209, 0.781, 0.0651], ["Sc", 0.4464, 0.3579, 0.7163], ["Sc", 0.8193, 0.5945, 0.4066], ["Ge", 0.1779, 0.0344, 0.7401], ["Ge", 0.232, 0.6827, 0.613], ["Ge", 0.6015, 0.8643, 0.7999], ["Sc", 0.6867, 0.8377, 0.516], ["O", 0.9704, 0.49, 0.4494], ["O", 0.8263, 0.6798, 0.5582], ["O", 0.5107, 0.2933, 0.5173], ["Sc", 0.6867, 0.2308, 0.8408], ["O", 0.0056, 0.218, 0.0272], ["O", 0.9429, 0.3377, 0.6389], ["Sc", 0.8978, 0.3931, 0.0516], ["O", 0.2582, 0.7168, 0.2808], ["O", 0.821, 0.2651, 0.3863], ["Sc", 0.7602, 0.9712, 0.0393], ["Ge", 0.9953, 0.0899, 0.1285], ["O", 0.078, 0.2881, 0.454], ["O", 0.1494, 0.172, 0.8215], ["O", 0.5309, 0.4986, 0.3454], ["O", 0.2143, 0.0962, 0.5834], ["O", 0.359, 0.7744, 0.0579], ["Sc", 0.3415, 0.9275, 0.5263], ["Sc", 0.0304, 0.8581, 0.9762], ["Sc", 0.2945, 0.8107, 0.8783], ["O", 0.4794, 0.8541, 0.8976], ["Sc", 0.4657, 0.6909, 0.3914], ["O", 0.728, 0.9163, 0.3639], ["O", 0.9603, 0.7404, 0.845], ["O", 0.8363, 0.0872, 0.1809], ["O", 0.7167, 0.3928, 0.1138], ["Sc", 0.1329, 0.3251, 0.2536], ["O", 0.6048, 0.9035, 0.1088], ["O", 0.6482, 0.7234, 0.7498], ["O", 0.0878, 0.9505, 0.1354], ["Sc", 0.275, 0.6001, 0.1143], ["Sc", 0.1203, 0.4226, 0.5872], ["O", 0.9782, 0.3977, 0.1985], ["Sc", 0.1814, 0.3098, 0.952], ["O", 0.2401, 0.255, 0.1117], ["Ge", 0.9175, 0.3425, 0.4707], ["O", 0.5421, 0.1883, 0.73], ["O", 0.6279, 0.6733, 0.477], ["Ge", 0.5714, 0.0959, 0.6074], ["O", 0.5718, 0.3822, 0.8651], ["O", 0.7356, 0.4519, 0.5062], ["Sc", 0.9625, 0.1519, 0.8548], ["O", 0.9692, 0.6789, 0.2878], ["O", 0.4959, 0.2709, 0.0953], ["O", 0.7131, 0.0869, 0.5405], ["O", 0.8645, 0.8046, 0.0741], ["O", 0.2989, 0.9223, 0.7108], ["O", 0.2023, 0.4943, 0.2527], ["Sc", 0.6072, 0.5429, 0.1653], ["O", 0.5259, 0.4948, 0.6206], ["O", 0.7305, 0.8835, 0.8847], ["O", 0.4949, 0.8656, 0.4229], ["O", 0.8319, 0.8855, 0.6309], ["O", 0.6326, 0.6698, 0.0138], ["Sc", 0.6799, 0.5884, 0.6431], ["Sc", 0.3782, 0.1755, 0.1998], ["Sc", 0.7863, 0.6932, 0.9055], ["Sc", 0.7864, 0.0888, 0.3663], ["O", 0.801, 0.5444, 0.7834], ["O", 0.8413, 0.3153, 0.8608], ["Ge", 0.9182, 0.4314, 0.7702], ["Sc", 0.2465, 0.8903, 0.2213], ["O", 0.4476, 0.0767, 0.5161], ["Ge", 0.4609, 0.3809, 0.9832], ["O", 0.213, 0.5577, 0.5199], ["Ge", 0.5774, 0.4262, 0.4797], ["O", 0.7557, 0.6165, 0.2356], ["O", 0.0582, 0.1484, 0.2608], ["O", 0.1638, 0.9379, 0.8849], ["Ge", 0.872, 0.0326, 0.6302], ["Sc", 0.5585, 0.954, 0.2798], ["O", 0.2063, 0.4897, 0.9965], ["Sc", 0.6727, 0.2254, 0.1434], ["O", 0.9373, 0.0593, 0.4853], ["O", 0.1537, 0.7191, 0.0036], ["O", 0.0264, 0.4171, 0.8919], ["O", 0.9289, 0.019, 0.9754], ["O", 0.4461, 0.511, 0.0676], ["O", 0.3855, 0.9999, 0.2054], ["O", 0.3514, 0.3358, 0.8808], ["Sc", 0.0996, 0.5908, 0.8877], ["O", 0.033, 0.5408, 0.7048], ["O", 0.2844, 0.2238, 0.3469], ["O", 0.0153, 0.0203, 0.7175], ["Sc", 0.1335, 0.6162, 0.3561], ["Sc", 0.3327, 0.2228, 0.5126], ["Ge", 0.8818, 0.6704, 0.1581], ["O", 0.8087, 0.1211, 0.7476], ["O", 0.9009, 0.5812, 0.0276], ["O", 0.2187, 0.9501, 0.3902], ["Sc", 0.953, 0.74, 0.6625], ["O", 0.1013, 0.7687, 0.5709], ["O", 0.3596, 0.7404, 0.5469], ["Sc", 0.1067, 0.0937, 0.4272]]}, "run_times": ["r²SCAN and HSE06 on the channel's crystal in our DFT code (4 atoms): 11 s on 16 vCPUs (Intel Xeon).", "melt and quench of the insulator on the channel with PET-MAD, 10 runs (291 atoms): 584 to 1,786 s each on 16 vCPUs (AMD EPYC, Intel Xeon).", "r²SCAN relaxation of the stack in our DFT code, 10 runs (381 atoms): 307 to 1,155 s each on 16 vCPUs (AMD EPYC, Intel Xeon).", "melt, quench and vibrations of the glass with PET-MAD, on its energy's gradient, 6 runs (106 atoms): 1,898 to 2,039 s each on 4 vCPUs (Intel Xeon).", "r²SCAN relaxation of the glass in our DFT code, 6 runs (106 atoms): 82 to 439 s each on 16 vCPUs (AMD EPYC, Intel Xeon).", "levels of the glass in our DFT code, once with HSE06 and twice with dielectric-dependent PBE0, 6 runs (106 atoms): 252 to 472 s each on 16 vCPUs (AMD EPYC, Intel Xeon)."]}